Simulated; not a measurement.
{"formula": "FrPbBi", "space_group": "Imm2", "property": "relaxed structure and formation energy", "method": {"name": "r²SCAN+rVV10", "program": "our DFT code", "known_error": "On compounds with a large volume per atom in our tests, it missed measured formation enthalpies by 0.06 eV per atom and volumes by 1.7% on average."}, "notes": ["A learned potential took the relaxation's first steps, and DFT finished it. No distortion of lower symmetry was looked for, except any that an order of spins or orbitals brings, so the crystal may be unstable against one.", "The values with spin–orbit coupling rest on a further run, with no atom moved. All the others leave it out. In our tests on six compounds, our DFT code and VASP differed by 0.01 eV per atom on average in the coupling's effect on the formation energy.", "The hull is built from a list of measured and predicted phases of these elements, in the same method. Most of those were relaxed by a learned potential and then loosely by DFT, which in a few left the potential's cell as it was.", "A label such as Fr1 counts that element's sites, in the structure's order.", "Our list of phases has no other structure of this formula, so none was compared.", "Nearly all the compounds of Fr from which the hull is built are copies of like elements' compounds, so a missing competing phase is likelier than usual.", "Francium has no stable isotope, so this crystal is radioactive.", "Its two gaps alone don't show whether spin–orbit coupling has inverted the bands.", "Without spin–orbit coupling, the gap in r²SCAN+rVV10 of a compound of Pb, Bi or Po can be far wider than the real one, as it is in PbTe and Bi₂Te₃."], "caution": "Some of these results are doubtful; see the notes after them.", "structure": {"cell": {"a": 7.042, "b": 7.299, "c": 10.156}, "sites": [["Fr", "2a", 0, 0, 0], ["Fr", "2b", 0, 0.5, 0.2528], ["Pb", "4d", 0, 0.2143, 0.6051], ["Bi", "4c", 0.216, 0, 0.3874]], "relaxed_in": "r²SCAN+rVV10", "before_relaxation": {"source": "a guess, made by putting other elements into another crystal's structure, with its cell estimated from like compounds, by learned potentials and a fit to DFT's volumes", "space_group": "Imm2", "cell": {"a": 7.21, "b": 7.385, "c": 10.561}, "sites": [["Fr", "2a", 0, 0, 0], ["Fr", "2b", 0, 0.5, 0.2497], ["Pb", "4d", 0, 0.2139, 0.6034], ["Bi", "4c", 0.2156, 0, 0.3903]]}}, "values": {"formation_energy_eV_per_atom": -0.379, "energy_above_hull_meV_per_atom": 0, "band_gap_eV": 0.53, "gap_is_direct": false, "least_direct_gap_eV": 0.61, "density_g_per_cm3": 8.13, "volume_Å3_per_atom": 43.5, "magnetic_order": "none", "formation_energy_with_spin_orbit_eV_per_atom": -0.403, "band_gap_with_spin_orbit_eV": 0.45, "least_direct_gap_with_spin_orbit_eV": 0.49, "dimensions_of_bonding": 3, "is_polar": true, "nearest_neighbours_Å": {"Bi–Bi": 3.04, "Pb–Bi": 3.11, "Fr–Pb": 4.13, "Fr–Bi": 4.18}, "neighbours": {"Fr1": "6 Bi (2 at 4.22 and 4 at 4.32 Å), 6 Pb (4 at 4.23 and 2 at 4.30 Å) and 4 Fr (2 at 4.32 and 2 at 4.46 Å)", "Fr2": "6 Pb (4 at 4.13 and 2 at 4.14 Å), 6 Bi (4 at 4.18 and 2 at 4.22 Å) and 4 Fr (2 at 4.32 and 2 at 4.46 Å)", "Pb": "2 Bi at 3.11 Å, 1 Pb at 3.13 Å and 6 Fr at 4.13 to 4.30 Å [2 more Bi at 4.07 Å]", "Bi": "1 Bi at 3.04 Å, 2 Pb at 3.11 Å and 6 Fr (2 at 4.18, 2 at 4.22 and 2 at 4.32 Å) [1 more Bi at 4.00 Å]"}, "lowest_mixture_of_other_formulas": [{"formula": "FrPb3Bi", "space_group": "I4mm", "share_of_atoms": 0.556, "formation_energy_eV_per_atom": -0.218, "structure_is_by_analogy": true}, {"formula": "FrBi", "space_group": "P2_1/c", "share_of_atoms": 0.444, "formation_energy_eV_per_atom": -0.482, "structure_is_by_analogy": true}], "energy_above_that_mixture_meV_per_atom": -44}, "notes_on_the_results": {"notes": ["With a gap as narrow as this crystal's, r²SCAN+rVV10 can put the wrong valley lowest, as it does in Ge.", "The formation energy is relative to bcc Fr (a calculated form, as the solid has never been made), fcc Pb and rhombohedral Bi.", "The relaxed crystal is itself among the listed phases, one built by analogy with a form of KPbBi.", "No moments survive from a start with parallel spins.", "The band gap is indirect, from the zone-boundary point k = (0.5, 0.5, 0.5) to a point near k = (0.5, 0, 0). The least direct gap lies at the zone-boundary point k = (0.5, 0.5, 0.5). Here k is in the reciprocal axes of the conventional cell."]}, "run_times": {"relaxation_and_ground_state": ["The learned potential PET-MAD, first guess at the structure, which DFT may not use (6 atoms): 14 s on 4 vCPUs (AMD EPYC).", "Our DFT code, r²SCAN+rVV10 single point, 2 runs (6 atoms): 45 s (48 k-points) and 66 s (45 k-points, spin-polarised) on 4 vCPUs (Intel Xeon).", "Our DFT code, r²SCAN+rVV10 relaxation (6 atoms, 72 k-points, 8 steps): 4.4 min on 4 vCPUs (Intel Xeon).", "Our DFT code, r²SCAN+rVV10 relaxation (6 atoms, 144 k-points, 4 steps): 57 s on 16 vCPUs (Intel Xeon).", "Our DFT code, r²SCAN+rVV10 single point with band energies (6 atoms, 108 k-points, bands at 97 k-points): 23 s on 16 vCPUs (Intel Xeon).", "Our DFT code, r²SCAN+rVV10 single point with band energies, 2 runs (6 atoms, 108 k-points): 51 s (bands at 23 k-points) and 54 s (bands at 15 k-points) on 4 vCPUs (Intel Xeon).", "Our DFT code, r²SCAN+rVV10+SOC single point with band energies, 2 runs (6 atoms, 48 k-points): 48 s (bands at 11 k-points) and 3.4 min (with a search for the band edges over many further k-points) on 16 vCPUs (Intel Xeon).", "Together these used 2.0 vCPU-hours."]}}